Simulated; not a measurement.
{"formula": "Na2Sc2MoO6", "space_group": "C2/m", "property": "effective masses", "method": {"name": "r²SCAN+U without spin–orbit coupling or phonons, as the bare bands' conductivity masses, averaged over each edge's carriers at 300 K", "program": "The DFT code and BoltzTraP2 26.3.1"}, "notes": ["A carrier's mass is the harmonic mean over directions.", "The distance to the next band is the least at one k-point, among the states within 0.1 eV of the edge.", "A density-of-states mass is that of one band with both spins which would hold as many carriers.", "The moments are held in their order, which a real crystal may have lost at 300 K. Another order, even of nearly the same energy, can halve or double a heavy mass.", "These masses can depend strongly on the U, and with the same U two codes differed by a quarter in one of our tests. Real carriers in such a crystal may hop as small polarons, which are left out.", "Coordinates of k are in the reciprocal axes of the conventional cell.", "The remaining notes are on the crystal's structure and ground state.", "The gap in r²SCAN+U may be too narrow, but a U on Mo or W can also open a gap in a crystal that is really a metal.", "r²SCAN+U can choose the wrong magnetic order, or give one to a crystal that really has none."], "caution": "Some of these results are doubtful; see the notes after them.", "values": {"electron_mass_mₑ": 3.6, "electron_masses_by_direction_mₑ": {"at 6° from [101]": 2.6, "along b": 3.0, "at 3° from [10−1]": 8.5}, "electron_density_of_states_mass_mₑ": 2.1, "effective_density_of_conduction_states_at_300_K_per_cm3": 7.9e+19, "conduction_bottom_at": "zone-boundary point k = (0, 1, 0)", "distance_to_the_next_conduction_band_of_its_spin_eV": 2.16, "distance_to_the_conduction_bottom_of_the_other_spin_eV": 0.84, "hole_mass_mₑ": 2.8, "hole_masses_by_direction_mₑ": {"at 18° from a": 1.8, "along b": 3.6, "at 18° from the normal to the ab plane": 4.4}, "hole_density_of_states_mass_mₑ": 1.7, "effective_density_of_valence_states_at_300_K_per_cm3": 5.7e+19, "valence_top_at": "zone-boundary point k = (0, 1, 0)", "distance_to_the_next_valence_band_of_its_spin_eV": 0.29, "distance_to_the_valence_top_of_the_other_spin_eV": 1.85}, "structure": {"cell": {"a": 5.478, "b": 9.308, "c": 5.768, "beta": 108.84}, "sites": [["Na", "4g", 0, 0.1659, 0], ["Sc", "4h", 0, 0.3374, 0.5], ["Mo", "2c", 0, 0, 0.5], ["O", "4i", 0.2613, 0, 0.3009], ["O", "8j", 0.2227, 0.1639, 0.693]], "relaxed_in": "r²SCAN+U (U = 2.7 eV on Mo)", "starting_structure": "a calculated one from the Alexandria database"}, "ground_state": {"method": "r²SCAN+U", "program": "dft", "energy_above_hull_meV_per_atom": 69, "magnetic_order": "ferromagnetic", "kind_of_order_is_decided_in_this_method": false}, "notes_on_the_results": {"notes": ["The remaining notes are on the crystal's structure and ground state.", "The magnetic order is undecided, since the lowest states are too close to rank with confidence.", "The gap depends on the order: in r²SCAN+U and on the same k-points, another state, with opposed spins and no net moment, has a gap that is 0.16 eV wider."], "on_the_method": {"known_error": "We have no test on magnets or on bands as narrow as its electrons', whose masses depend strongly on the functional and the U, and whose real carriers often hop as small polarons."}}, "run_times": {"this_property": ["r²SCAN+U single point with band energies, 4 runs (11 atoms, 294 k-points, spin-polarised): from 11 s (bands at 249 k-points) to 23 s (bands at 320 k-points) on 16 vCPUs, summing to 75 s.", "BoltzTraP2, band interpolation and Boltzmann transport (11 atoms, 3 bands, 354 irreducible k-points): 5 s on 4 vCPUs (AMD EPYC).", "Together these used 20 vCPU-minutes."]}}